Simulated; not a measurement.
{"series": "the reactions of one O vacancy (at O214, a vacancy of O) in a stack of amorphous Al₂O₃ on amorphous InGa₃Zn₂O₈, by the reagent", "what_changes": "the reagent", "about": "These values are gathered from the members' own records, and the series may have further members that aren't given here. A pair of members is compared in the methods that have both. The methods disagree on it if two put it in opposite orders, each by more than any stated margin, and it's otherwise too close to tell if one is within that margin. Signs are counted likewise. A percentage is null where the mean size is within the margin. Agreement between methods doesn't show that they're right.", "quantities": [{"quantity": "the barrier from the start, in eV", "methods_and_checks": ["Plane-wave PAW DFT, with waves that fade out about a cutoff of 510 eV and end at 561, the one k-point (¼, ¼, ¼) and 0.01 eV of Gaussian smearing. A learned potential proposed each route, and r²SCAN and HSE06 each relaxed its ends and its elastic band, unless a member's note says otherwise. The other hybrids are single points on HSE06's path, and the other functionals on r²SCAN's. Each member has its own lowest route, so the partner atoms can differ, as well as what the series changes. A route has a start and an end. Each is this route's own local minimum, with the reactants or the products side by side, and their lowest form can lie well under it. Against 10 measured activation energies of H₂'s reaction with dangling bonds and of the H's loss, with zero-point terms, HSE06 was 0.35 eV off on average (16% of their size). That missed our marks, but beat predicting no change between like cases. The others' mean misses were: HISS 0.36 eV (17%), r²SCAN 0.39 eV (18%). At the Si and Ge of a channel, its barriers counted from H₂ in the gas were on average 0.33 eV too low (21%), and its energies to free an H atom 0.48 eV too high (18%). Some of the measured barriers count from H₂ dissolved in the oxide, which could move that first error by 0.1 eV (6%) either way. Those are all in Si, SiGe, SiC or SiO₂, and no other material's, passivant's or step's energy was checked."], "members": [{"member": "H that leaves", "note": "The step is H in the O vacancy → the vacancy + H on a nearby anion, in a cell of charge +1. In r²SCAN another route's end, with the products placed otherwise, lies 0.59 eV under this one's, so the barrier from there is that much higher.", "HSE06": 1.78, "HISS": 1.87, "r²SCAN": 1.78}, {"member": "a proton that strips its H", "note": "The step is H in the O vacancy + H on a nearby anion → the vacancy + H₂, in a cell of charge +2. In HSE06 and r²SCAN the end's H₂ is stretched, so it is bound to the site and not free. In HSE06 and r²SCAN the program warned that an end may lie above its minimum, which would make the barrier from it too low. In HSE06 the end lies under 0.03 eV below the top, and so is hardly a minimum. In HSE06 the path from the end has to climb at least 1.28 eV out of a well past the top, which is more than its barrier. So no rate is given that way. In HSE06 the path passes a well of at least 1.28 eV, so it is more than one step, and only one of its tops was climbed. In HSE06 the path dips at least 0.98 eV under its start on that side of the top, so the barrier from that dip is higher. In r²SCAN the program warned that the band's barrier is doubtful. In r²SCAN no point of the path is higher than its end, which stands for the top. In r²SCAN the path from the end has to climb at least 1.19 eV out of a well past the top, which is more than its barrier. So no rate is given that way. In r²SCAN the path passes a well of at least 1.19 eV, so it is more than one step, and only one of its tops was climbed. In r²SCAN the path dips at least 0.89 eV under its start on that side of the top, so the barrier from that dip is higher. In r²SCAN another route's start, with the reactants placed otherwise, lies 0.95 eV under this one's, so the barrier from there is that much higher.", "HSE06": 0.58, "HISS": 0.56, "r²SCAN": 0.53}], "agreement": {"margin": 0.05, "all methods": {"on_each_member's_sign": {"agree": 2, "disagree": 0}, "on_each_pair's_order": {"agree": 1, "disagree": 0}}, "HISS against HSE06": {"on_each_member's_sign": {"agree": 2, "disagree": 0}, "on_each_pair's_order": {"agree": 1, "disagree": 0}, "mean_difference": 0.035, "mean_absolute_difference_as_percent_of_the_mean_size": 4.7, "mean_absolute_difference_in_changes_between_members_as_percent_of_their_mean_size": 9.2}, "r²SCAN against HSE06": {"on_each_member's_sign": {"agree": 2, "disagree": 0}, "on_each_pair's_order": {"agree": 1, "disagree": 0}, "mean_difference": -0.025, "mean_absolute_difference_as_percent_of_the_mean_size": 2.1, "mean_absolute_difference_in_changes_between_members_as_percent_of_their_mean_size": 4.2}}}, {"quantity": "the reverse barrier, in eV", "methods_and_checks": ["Plane-wave PAW DFT, with waves that fade out about a cutoff of 510 eV and end at 561, the one k-point (¼, ¼, ¼) and 0.01 eV of Gaussian smearing. A learned potential proposed each route, and r²SCAN and HSE06 each relaxed its ends and its elastic band, unless a member's note says otherwise. The other hybrids are single points on HSE06's path, and the other functionals on r²SCAN's. Each member has its own lowest route, so the partner atoms can differ, as well as what the series changes. A route has a start and an end. Each is this route's own local minimum, with the reactants or the products side by side, and their lowest form can lie well under it. Against 10 measured activation energies of H₂'s reaction with dangling bonds and of the H's loss, with zero-point terms, HSE06 was 0.35 eV off on average (16% of their size). That missed our marks, but beat predicting no change between like cases. The others' mean misses were: HISS 0.36 eV (17%), r²SCAN 0.39 eV (18%). At the Si and Ge of a channel, its barriers counted from H₂ in the gas were on average 0.33 eV too low (21%), and its energies to free an H atom 0.48 eV too high (18%). Some of the measured barriers count from H₂ dissolved in the oxide, which could move that first error by 0.1 eV (6%) either way. Those are all in Si, SiGe, SiC or SiO₂, and no other material's, passivant's or step's energy was checked."], "members": [{"member": "H that leaves", "note": "The step is H in the O vacancy → the vacancy + H on a nearby anion, in a cell of charge +1. In r²SCAN another route's end, with the products placed otherwise, lies 0.59 eV under this one's, so the barrier from there is that much higher.", "HSE06": 0.37, "HISS": 0.37, "r²SCAN": 0.28}, {"member": "a proton that strips its H", "note": "The step is H in the O vacancy + H on a nearby anion → the vacancy + H₂, in a cell of charge +2. In HSE06 and r²SCAN the end's H₂ is stretched, so it is bound to the site and not free. In HSE06 and r²SCAN the program warned that an end may lie above its minimum, which would make the barrier from it too low. In HSE06 the end lies under 0.03 eV below the top, and so is hardly a minimum. In HSE06 the path from the end has to climb at least 1.28 eV out of a well past the top, which is more than its barrier. So no rate is given that way. In HSE06 the path passes a well of at least 1.28 eV, so it is more than one step, and only one of its tops was climbed. In HSE06 the path dips at least 0.98 eV under its start on that side of the top, so the barrier from that dip is higher. In r²SCAN the program warned that the band's barrier is doubtful. In r²SCAN no point of the path is higher than its end, which stands for the top. In r²SCAN the path from the end has to climb at least 1.19 eV out of a well past the top, which is more than its barrier. So no rate is given that way. In r²SCAN the path passes a well of at least 1.19 eV, so it is more than one step, and only one of its tops was climbed. In r²SCAN the path dips at least 0.89 eV under its start on that side of the top, so the barrier from that dip is higher. In r²SCAN another route's start, with the reactants placed otherwise, lies 0.95 eV under this one's, so the barrier from there is that much higher.", "HSE06": 0.0, "HISS": 0.01, "r²SCAN": 0.0}], "agreement": {"margin": 0.05, "all methods": {"on_each_member's_sign": {"agree": 1, "disagree": 0, "too_close_to_tell": 1}, "on_each_pair's_order": {"agree": 1, "disagree": 0}}, "HISS against HSE06": {"on_each_member's_sign": {"agree": 1, "disagree": 0, "too_close_to_tell": 1}, "on_each_pair's_order": {"agree": 1, "disagree": 0}, "mean_difference": 0.005, "mean_absolute_difference_as_percent_of_the_mean_size": 2.7, "mean_absolute_difference_in_changes_between_members_as_percent_of_their_mean_size": 2.7}, "r²SCAN against HSE06": {"on_each_member's_sign": {"agree": 1, "disagree": 0, "too_close_to_tell": 1}, "on_each_pair's_order": {"agree": 1, "disagree": 0}, "mean_difference": -0.045, "mean_absolute_difference_as_percent_of_the_mean_size": 24.3, "mean_absolute_difference_in_changes_between_members_as_percent_of_their_mean_size": 24.3}}}, {"quantity": "the reaction energy, in eV", "methods_and_checks": ["Plane-wave PAW DFT, with waves that fade out about a cutoff of 510 eV and end at 561, the one k-point (¼, ¼, ¼) and 0.01 eV of Gaussian smearing. A learned potential proposed each route, and r²SCAN and HSE06 each relaxed its ends and its elastic band, unless a member's note says otherwise. The other hybrids are single points on HSE06's path, and the other functionals on r²SCAN's. Each member has its own lowest route, so the partner atoms can differ, as well as what the series changes. A route has a start and an end. Each is this route's own local minimum, with the reactants or the products side by side, and their lowest form can lie well under it. Against 10 measured activation energies of H₂'s reaction with dangling bonds and of the H's loss, with zero-point terms, HSE06 was 0.35 eV off on average (16% of their size). That missed our marks, but beat predicting no change between like cases. The others' mean misses were: HISS 0.36 eV (17%), r²SCAN 0.39 eV (18%). At the Si and Ge of a channel, its barriers counted from H₂ in the gas were on average 0.33 eV too low (21%), and its energies to free an H atom 0.48 eV too high (18%). Some of the measured barriers count from H₂ dissolved in the oxide, which could move that first error by 0.1 eV (6%) either way. Those are all in Si, SiGe, SiC or SiO₂, and no other material's, passivant's or step's energy was checked."], "members": [{"member": "H that leaves", "note": "The step is H in the O vacancy → the vacancy + H on a nearby anion, in a cell of charge +1. In r²SCAN another route's end, with the products placed otherwise, lies 0.59 eV under this one's, so the barrier from there is that much higher.", "HSE06": 1.41, "HISS": 1.5, "r²SCAN": 1.49}, {"member": "a proton that strips its H", "note": "The step is H in the O vacancy + H on a nearby anion → the vacancy + H₂, in a cell of charge +2. In HSE06 and r²SCAN the end's H₂ is stretched, so it is bound to the site and not free. In HSE06 and r²SCAN the program warned that an end may lie above its minimum, which would make the barrier from it too low. In HSE06 the end lies under 0.03 eV below the top, and so is hardly a minimum. In HSE06 the path from the end has to climb at least 1.28 eV out of a well past the top, which is more than its barrier. So no rate is given that way. In HSE06 the path passes a well of at least 1.28 eV, so it is more than one step, and only one of its tops was climbed. In HSE06 the path dips at least 0.98 eV under its start on that side of the top, so the barrier from that dip is higher. In r²SCAN the program warned that the band's barrier is doubtful. In r²SCAN no point of the path is higher than its end, which stands for the top. In r²SCAN the path from the end has to climb at least 1.19 eV out of a well past the top, which is more than its barrier. So no rate is given that way. In r²SCAN the path passes a well of at least 1.19 eV, so it is more than one step, and only one of its tops was climbed. In r²SCAN the path dips at least 0.89 eV under its start on that side of the top, so the barrier from that dip is higher. In r²SCAN another route's start, with the reactants placed otherwise, lies 0.95 eV under this one's, so the barrier from there is that much higher.", "HSE06": 0.58, "HISS": 0.55, "r²SCAN": 0.53}], "agreement": {"margin": 0.05, "all methods": {"on_each_member's_sign": {"agree": 2, "disagree": 0}, "on_each_pair's_order": {"agree": 1, "disagree": 0}}, "HISS against HSE06": {"on_each_member's_sign": {"agree": 2, "disagree": 0}, "on_each_pair's_order": {"agree": 1, "disagree": 0}, "mean_difference": 0.03, "mean_absolute_difference_as_percent_of_the_mean_size": 6.0, "mean_absolute_difference_in_changes_between_members_as_percent_of_their_mean_size": 14.5}, "r²SCAN against HSE06": {"on_each_member's_sign": {"agree": 2, "disagree": 0}, "on_each_pair's_order": {"agree": 1, "disagree": 0}, "mean_difference": 0.015, "mean_absolute_difference_as_percent_of_the_mean_size": 6.5, "mean_absolute_difference_in_changes_between_members_as_percent_of_their_mean_size": 15.7}}}]}